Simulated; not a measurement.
{"formula": "Ni9CuAl2", "space_group": "P4/mmm", "property": "electric field gradients and quadrupole couplings", "method": {"name": "r²SCAN", "program": "our DFT code", "known_error": "In our tests on 74 crystals, none a known magnet or with a U, 83 quadrupole couplings lay typically 10% from the measured ones, but small ones can be far off, and in four salts with nearly degenerate d orbitals Fe's Mössbauer splittings were mostly 1.6 to 3 times too large."}, "notes": ["The gradients are for atoms at rest. Vzz is the tensor's principal value of largest size. A coupling is the size of eQVzz/h, for the isotope's tabulated quadrupole moment Q (Stone, IAEA, INDC(NDS)-0833, 2021). A site's number counts its element's sites in the structure's order.", "The gradient at Ni1, Ni2, Ni3 and Ni4 is less sure than the known error says. In our repeats of gradients over 0.3 × 10²¹ V/m² that passed our other checks, our DFT code's and VASP's sizes differed by over a quarter at 17 of 48 sites of Ni and 12 of 44 of Ir, against 4% of all others.", "The gradients are those of the magnetic state, whose order, uneven filling of the orbitals or slight distortion can give a site a gradient or an asymmetry that the structure's symmetry forbids. Where it makes a site's atoms differ, the largest is given. An NQR line leaves out the hyperfine field of that order, which would split it.", "The remaining notes are on the crystal's structure and ground state.", "r²SCAN can give a metal moments that are too large, or that the real one lacks, and can choose the wrong order."], "caution": "Some of these results are doubtful; see the notes after them.", "structure": {"cell": {"a": 3.518, "c": 10.555}, "sites": [["Ni", "1a", 0, 0, 0], ["Ni", "2e", 0, 0.5, 0.5], ["Ni", "2g", 0, 0, 0.3328], ["Ni", "4i", 0, 0.5, 0.165], ["Cu", "1c", 0.5, 0.5, 0], ["Al", "2h", 0.5, 0.5, 0.3318]], "relaxed_in": "r²SCAN", "starting_structure": "a calculated one from the Alexandria database"}, "values": {"sites": {"Ni1": {"Vzz_1e21_V_per_m2": 1.4, "asymmetry": 0.0, "isotope": "61Ni", "quadrupole_coupling_size_MHz": 5.49, "highest_NQR_line_MHz": 2.74}, "Ni2": {"Vzz_1e21_V_per_m2": -1.52, "asymmetry": 0.28, "isotope": "61Ni", "quadrupole_coupling_size_MHz": 5.95, "highest_NQR_line_MHz": 3.02}, "Ni3": {"Vzz_1e21_V_per_m2": -1.35, "asymmetry": 0.0, "isotope": "61Ni", "quadrupole_coupling_size_MHz": 5.28, "highest_NQR_line_MHz": 2.64}, "Ni4": {"Vzz_1e21_V_per_m2": 0.09, "asymmetry": 0.48, "isotope": "61Ni", "quadrupole_coupling_size_MHz": 0.343, "highest_NQR_line_MHz": 0.178}, "Cu": {"Vzz_1e21_V_per_m2": -0.29, "asymmetry": 0.0, "Vzz_axis": "along c", "isotope": "63Cu", "quadrupole_coupling_size_MHz": 1.54, "highest_NQR_line_MHz": 0.771}, "Al": {"Vzz_1e21_V_per_m2": -0.14, "asymmetry": 0.0, "isotope": "27Al", "quadrupole_coupling_size_MHz": 0.506, "highest_NQR_line_MHz": 0.152}}}, "ground_state": {"method": "r²SCAN", "program": "our DFT code", "energy_above_hull_meV_per_atom": 26, "magnetic_order": "ferromagnetic"}, "notes_on_the_results": {"notes": ["At Cu, a coarser mesh of k-points changes the gradient by 5%.", "By Löwdin's projections, Cu's d orbitals hold 9.72 electrons, and dxy + dx²−y² − (dxz + dyz)/2 − dz² is −0.01, with z along the axis of Vzz. These counts move charge from anions to cations, so they compare only between sites with like neighbours, and to about 0.03 electron. A positive imbalance makes Vzz more positive, but uneven p orbitals, which aren't counted, often outweigh it.", "At Ni1, Ni2, Ni3, Ni4 and Al, a coarser mesh of k-points may change the gradient by up to a quarter, or by 0.04 × 10²¹ V/m² where it is small."]}, "run_times": {"this_property": ["Our DFT code, r²SCAN single point with electric field gradients, 2 runs (12 atoms, spin-polarised): 34 s (726 k-points) and 63 s (1,352 k-points) on 16 vCPUs (AMD EPYC).", "Our DFT code, r²SCAN single point (12 atoms, 784 k-points, spin-polarised): 44 s on 16 vCPUs (AMD EPYC).", "Together these used 38 vCPU-minutes."]}}